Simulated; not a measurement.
{"formula": "C11H13CuNO6", "space_group": "P2_1", "property": "Bader charges", "method": {"name": "r²SCAN+rVV10, with Bader's analysis of the density", "program": "our DFT code", "known_error": "In our tests on over 100 crystals, our DFT code's and VASP's mean charges of an element differed by 0.01 e in the median, and by about 0.3 e at most, in perchlorates, where our DFT code's match a calculation with all the electrons."}, "notes": ["Sites are numbered by element in the order of the structure's list, and are given only where an element's atoms differ by 0.05 e or more.", "A Bader charge is not an oxidation state: in a salt it's usually smaller, and in an alloy it also counts how the atoms share the space.", "Our own script averages the atoms' charges, and gives any maximum of the density on a bond between two like atoms of a non-metal or metalloid to those atoms.", "The remaining notes are on the crystal's structure and ground state.", "r²SCAN binds monovalent Cu in oxides too weakly against divalent Cu and the metal, by about 0.1 eV for each Cu atom in our test against measurement. So it makes Cu₂O unstable against CuO and Cu, though the real one is stable.", "Without a U, the gap in r²SCAN+rVV10 of a compound with moments on an open d shell can be several times too narrow.", "r²SCAN+rVV10 can choose the wrong magnetic order, or give one to a crystal that really has none."], "caution": "The crystal's structure or ground state is in some doubt; see the notes after the results.", "structure": {"cell": {"a": 5.82, "b": 8.686, "c": 11.716, "beta": 93.78}, "sites": [["N", "2a", 0.1979, 0.0026, 0.259], ["H", "2a", -0.0054, 0.3767, 0.8695], ["H", "2a", 0.0069, 0.1378, 0.7734], ["H", "2a", 0.0049, 0.421, 0.3711], ["H", "2a", 0.0771, 0.6119, 0.0172], ["H", "2a", 0.2818, 0.7041, 0.2483], ["H", "2a", 0.2727, 0.0728, 0.0933], ["H", "2a", 0.3554, 0.2014, 0.2057], ["H", "2a", 0.3574, 0.9503, 0.2665], ["H", "2a", 0.325, 0.9896, 0.7332], ["H", "2a", 0.4337, 0.7679, 0.0604], ["H", "2a", 0.4473, 0.4571, 0.0813], ["H", "2a", 0.4993, 0.2208, 0.4876], ["H", "2a", 0.4312, 0.5771, 0.5806], ["Cu", "2a", 0.118, 0.0729, 0.4122], ["C", "2a", 0.0275, 0.8836, 0.2238], ["C", "2a", -0.0003, 0.7146, 0.8536], ["C", "2a", 0.0912, 0.7128, 0.398], ["C", "2a", 0.1038, 0.7241, 0.2692], ["C", "2a", 0.0712, 0.8221, 0.7739], ["C", "2a", 0.1332, 0.6955, 0.9557], ["C", "2a", 0.2178, 0.1255, 0.1719], ["C", "2a", 0.2045, 0.4222, 0.7301], ["C", "2a", 0.2711, 0.9086, 0.7968], ["C", "2a", 0.3315, 0.7822, 0.9803], ["C", "2a", 0.398, 0.8892, 0.9005], ["O", "2a", 0.0336, 0.1028, 0.5672], ["O", "2a", 0.0627, 0.3369, 0.3244], ["O", "2a", 0.193, 0.8091, 0.4615], ["O", "2a", 0.198, 0.5151, 0.6441], ["O", "2a", 0.3806, 0.3592, 0.7715], ["O", "2a", 0.4434, 0.1202, 0.4629]], "relaxed_in": "r²SCAN+rVV10", "starting_structure": "a measured one from the Crystallography Open Database"}, "values": {"mean_charges_e": {"N": -1.1, "H": 0.23, "Cu": 1.24, "C": 0.4, "O": -1.24}, "charges_of_unlike_sites_e": {"H1": 0.06, "H2": 0.06, "H3": 0.65, "H4": 0.04, "H5": 0.08, "H6": 0.04, "H7": 0.07, "H8": 0.48, "H9": 0.08, "H10": 0.08, "H11": 0.05, "H12": 0.63, "H13": 0.65, "C1": 0.33, "C2": -0.01, "C3": 1.71, "C4": -0.02, "C5": 0.53, "C6": -0.06, "C7": 0.31, "C8": 1.72, "C9": -0.04, "C10": -0.05, "C11": -0.05, "O1": -1.23, "O2": -1.22, "O3": -1.27, "O4": -1.23, "O5": -1.27, "O6": -1.22}, "mean_basin_volumes_Å3": {"N": 9.5, "H": 5.3, "Cu": 9.7, "C": 8.9, "O": 16.4}}, "ground_state": {"method": "r²SCAN+rVV10", "program": "our DFT code", "energy_above_hull_meV_per_atom": 179, "magnetic_order": "ferromagnetic", "kind_of_order_is_decided_in_this_method": false}, "notes_on_the_results": {"notes": ["The basins leave out 4% of the cell, where the density is under 0.001 electrons per bohr³.", "The remaining notes are on the crystal's structure and ground state.", "The magnetic order is undecided, since the lowest states are too close to rank with confidence.", "The gap depends on the order: in r²SCAN+rVV10 and on the same k-points, another state, with opposed spins and no net moment, has a gap that is 0.08 eV wider."]}, "run_times": {"this_property": ["Our DFT code, r²SCAN+rVV10 single point with Bader charges (64 atoms, 72 k-points, spin-polarised): 2.0 min on 16 vCPUs (AMD EPYC)."]}}